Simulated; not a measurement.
{"title": "Selective deposition: the packing of a layer of SiMe₃(NMe₂) [(dimethylamino)trimethylsilane] on wurtzite CoO(0001) with 5.7 bridging OH per nm² (a model of cobalt's native oxide)", "series": [{"series": "Selective deposition: a layer of SiMe₃(NMe₂) [(dimethylamino)trimethylsilane] on each surface", "what_changes": "the surface"}, {"series": "Selective deposition: a layer of each inhibitor on wurtzite CoO(0001) with 5.7 bridging OH per nm² (a model of cobalt's native oxide)", "what_changes": "the inhibitor"}], "layer": "a layer of SiC₃H₉ from SiMe₃(NMe₂), held by Si–O bonds, in place of some of the face's H", "equation": "SiMe₃(NMe₂) + H* → SiC₃H₉* + C₂H₇N", "notation": "A star marks what is bound to the surface.", "method": {"slab": "The slab was cut from the bulk crystal, with 3 bilayers, an OH across each pair of top Co, and H on half of its back's O, so that every Co is Co(II) with four bonds. The whole slab was relaxed, and its lowest bilayer then held. An anneal with a learned potential moved half of the OH to other pairs, which r²SCAN+rVV10 found lower. Its moments are opposed, in the lowest collinear order that a search found, and its lattice is kept hexagonal. For this record DFT relaxed all but the 40 held atoms of the slab's 120 (Co₄₈H₁₆O₅₆), in a periodic cell of 12.74 by 12.74 Å at 120° (1.40 nm²) that is 25 Å high.", "dft": "Plane-wave PAW DFT, with a cutoff of 540 eV (around which the plane waves fade out), the Γ point alone, Gaussian smearing of 0.01 eV and a dipole correction. Each gas is one molecule in a box, at the same cutoff. Structures were converged on r²SCAN+rVV10's own forces, nearly always to 0.04 eV/Å, and to 0.1 unless a doubt says otherwise, by our optimiser, in which a learned potential only chooses the next point. Each energy is then a single point with a search for lower electronic states, magnetic ones included. That search keeps the slab's magnetic order. The values in HSE06-D3(BJ), optB88-vdW and rev-vdW-DF2 are such single points on r²SCAN+rVV10's structures, and not those methods' own minima or saddles.", "form": "Its form is the product of a first reaction on the clean face: exchange of its NMe₂ with the face's O–H.", "search": "Molecules were added one at a time, from 405 starts in all, which the potential PET-MAD (PET-MAD-S 1.6, learned from r²SCAN without spin), with D3(BJ) added, relaxed and ranked. In that search each took the lowest site that was left, and the earlier ones kept theirs, though DFT may have preferred other sites at each coverage. The best were also annealed from 450 K with a second learned potential. At each listed coverage DFT took a few steps from the best few of each search, and relaxed the lowest. A lower packing may exist."}, "known_errors": ["This method's transition states missed our check against measurements: r²SCAN+rVV10 put 18 of 19, mostly of small molecules on silicon and metals, lower against the gas than experiments do, and was off by 0.38 eV on average (76% of their mean size, or 3.7 decades in a rate at 250 °C), and rev-vdW-DF2 by 0.30 eV (59%). A second check judged r²SCAN+rVV10's mean errors by pass marks that we fixed beforehand. Its measurements are mostly of small molecules, and its desorptions mostly of weakly bound ones, near 200 K. The 55 free-energy barriers to desorption from metals were 22% off, mostly too high, which passes, but is no better than guessing one value for all (rev-vdW-DF2 was 30% off, mostly too low, and misses). Without Au and Ag r²SCAN+rVV10's error is 32%, which would miss. The 31 on bare oxides and graphite were 18% off, which passes (rev-vdW-DF2 was 29% off, and misses). The 20 prefactors of desorption were 1.5 decades off, mostly too high, which only just passes, but is no better than guessing one value for all. The 16 free-energy barriers to a first reaction on metals were 26% off, mostly too low, which misses (rev-vdW-DF2 was 26% off, mostly too low, and misses). The 14 free-energy barriers to a layer's decomposition on metals were 51% off, mostly too high, which misses, and is no better than guessing one value for all (rev-vdW-DF2 was 50% off, and misses). The worst was four times too high, in a perfect layer that left its fragments no free site, and 3 more layers gave no value. The 10 chances that a precursor reacts at a collision were 4.2 decades off, too high in 8, which misses, and is no better than guessing one value for all (rev-vdW-DF2 was 4.0 decades off, too high in 8, and misses). About half of those references are our estimates from the dose that saturates a face, whereas the calculation is for its best site. The 12 chances that H₂ or CH₄ reacts at a collision with a metal were 1.6 decades off, too high in 12, which passes (rev-vdW-DF2 was 1.0 decades off, too high in 10, and passes). The 43 full layers' densities were 27% off, which misses. On metals the outcome was right for 42 of 43 molecules that react on heating, and 18 of 27 that leave whole, which misses. Another 5 of its slowest cases hadn't ended. No rate was checked for a precursor of Mo, Ru or Hf, on a native oxide, or for any precursor on a layer.", "Of 30 random early layers that were searched again, twice as hard and from another seed, 28 (nine on conductors) were compared in r²SCAN+rVV10, as the other two had since been given another form. The full layer's count changed in 10 (36%), by one molecule in seven and by two in three, so its density is rough. At the same coverage the mean energy of adding moved by 0.05 eV on average (4% of its mean size), either way. The first molecule's moved by over 0.1 eV in five, and by 0.69 eV (32%) at most.", "A real native oxide is disordered, has the metal beneath it, and is closer to Co(OH)₂ and rock-salt CoO, whose Co has six bonds. Wurtzite stands in for those because a rock-salt slab had several orbital states within about 0.1 eV, between which repeated runs differed. No Hubbard U is applied to Co.", "Every molecule takes one form, that of the first on the clean face, and counts only if it lies about as close to the face as that. Later reactions, such as further bonds to the face or cross-links, are left out, as are the barriers to adding each molecule. The cell holds a whole number of molecules, so the density comes in steps of 0.71 per nm². A real layer has disorder and gaps that so small a cell can't show.", "Energies are electronic ones, extrapolated to no smearing, with no zero-point, thermal or entropy terms and no spin–orbit coupling. They hold for this slab and coverage, and the slab's size wasn't varied for this case.", "These are calculated steps on ideal slabs, and no forecast of whether or where a film grows, even where the methods agree. A rule that we built on such steps called 22 of 50 published cases of selective deposition rightly (44%), where always saying “no selectivity” gets 25.", "On the cobalt oxide, rev-vdW-DF2 and optB88-vdW nearly close the slab's gap (to 0.1 and 0.2 eV, against 0.9 in r²SCAN+rVV10 and 2.6 in HSE06-D3(BJ)), so their values there deserve less trust. For two layers' loss by heat they put the products 0.4 to 1.1 eV (18 to 36%) below r²SCAN+rVV10's, where HSE06-D3(BJ) put them 0.3 eV above."], "coverages": {"about": "An energy of adding is the equation's, for each molecule that was added since the row before, and is negative where that is favourable. Heights are those of each molecule's top atom above the clean face's four highest heavy atoms. The hidden share and the widest opening (a circle's diameter) are of the molecules' van der Waals spheres, seen from straight above. The spacing is the mean distance to the nearest molecule's foot. Charges are Bader's, for each molecule's largest fragment. All but the energies are r²SCAN+rVV10's.", "in_order": [{"molecules": 0, "per_nm2": 0.0, "protons_on_the_face": {"O–H": 8}, "dipole_e_Å": -0.71, "cell's_moment_muB": 0.0, "levels_from_the_vacuum_eV": {"highest_filled": -4.2, "lowest_empty": -3.26}}, {"molecules": 1, "per_nm2": 0.7, "energy_of_adding_eV": {"r²SCAN+rVV10": -0.92, "rev-vdW-DF2": -0.76, "optB88-vdW": -0.9, "HSE06-D3(BJ)": -0.98}, "bonds_to_the_face": {"Si–O": {"for_each_molecule": 1.0, "mean_Å": 1.65}}, "heights_Å": [3.6], "spacing_Å": 12.7, "hidden_share": 0.23, "widest_opening_Å": 7.4, "charge_e": 0.82, "protons_on_the_face": {"O–H": 7}, "dipole_e_Å": -0.67, "cell's_moment_muB": 0.0, "levels_from_the_vacuum_eV": {"highest_filled": -4.14, "lowest_empty": -3.21}}, {"molecules": 2, "per_nm2": 1.4, "bonds_to_the_face": {"Si–O": {"for_each_molecule": 1.0, "mean_Å": 1.64}}, "heights_Å": [3.5, 3.6], "spacing_Å": 5.9, "hidden_share": 0.46, "widest_opening_Å": 6.1, "charge_e": 0.8, "protons_on_the_face": {"O–H": 6}, "dipole_e_Å": -0.36, "cell's_moment_muB": 0.0, "levels_from_the_vacuum_eV": {"highest_filled": -3.76, "lowest_empty": -2.81}}, {"molecules": 3, "per_nm2": 2.1, "bonds_to_the_face": {"Si–O": {"for_each_molecule": 1.0, "mean_Å": 1.64}}, "heights_Å": [3.4, 3.5, 3.5], "spacing_Å": 6.3, "hidden_share": 0.69, "widest_opening_Å": 5.4, "charge_e": 0.79, "protons_on_the_face": {"O–H": 5}, "dipole_e_Å": -0.05, "cell's_moment_muB": 0.0, "levels_from_the_vacuum_eV": {"highest_filled": -3.42, "lowest_empty": -2.43}}, {"molecules": 4, "per_nm2": 2.8, "is": "the full layer", "bonds_to_the_face": {"Si–O": {"for_each_molecule": 1.0, "mean_Å": 1.64}}, "heights_Å": [3.4, 3.4, 3.5, 3.5], "spacing_Å": 6.4, "hidden_share": 0.92, "widest_opening_Å": 0.7, "charge_e": 0.79, "protons_on_the_face": {"O–H": 4}, "dipole_e_Å": -0.12, "cell's_moment_muB": 0.0, "levels_from_the_vacuum_eV": {"highest_filled": -3.5, "lowest_empty": -2.49}}, {"molecules": 5, "per_nm2": 3.6, "is": "one more than the full layer", "bonds_to_the_face": {"Si–O": {"for_each_molecule": 1.0, "mean_Å": 1.64}}, "heights_Å": [3.6, 3.7, 3.7, 4.0, 4.3], "spacing_Å": 4.6, "hidden_share": 0.96, "widest_opening_Å": 0.9, "charge_e": 0.8, "protons_on_the_face": {"O–H": 3}, "dipole_e_Å": -0.44, "cell's_moment_muB": 0.0, "levels_from_the_vacuum_eV": {"highest_filled": -3.87, "lowest_empty": -2.9}}]}, "full_layer": {"criterion": "By our own criterion the layer is full once further molecules would each gain over 0.5 eV less than the first, on average. That is the least limit that we use.", "molecules": 4, "per_nm2": 2.8, "count_by_each_method_among_the_listed_coverages": {"r²SCAN+rVV10": 4, "rev-vdW-DF2": 4, "optB88-vdW": 4, "HSE06-D3(BJ)": 4}}, "values": [{"quantity": "the energy of adding the first molecule", "eV": {"r²SCAN+rVV10": -0.92, "rev-vdW-DF2": -0.76, "optB88-vdW": -0.9, "HSE06-D3(BJ)": -0.98}, "agreement": "The slab's 4 methods with dispersion agree on the sign, and span 0.22 eV, or 24% of r²SCAN+rVV10's value."}, {"quantity": "the mean energy of adding a molecule, up to the full layer", "eV": {"r²SCAN+rVV10": -1.06, "rev-vdW-DF2": -0.85, "optB88-vdW": -1.04, "HSE06-D3(BJ)": -1.12}, "agreement": "The slab's 4 methods with dispersion agree on the sign, and span 0.27 eV, or 25% of r²SCAN+rVV10's value."}], "structure": {"about": "The full layer as r²SCAN+rVV10 relaxed it, in Å, without the hydrogens on carbon. The vacuum lies along +z.", "cell_in_the_plane": [[12.74, 0.0], [-6.37, 11.03]], "molecules": ["Si 5.84 4.93 15.74; C 7.43 4.84 16.72; C 4.74 6.19 16.60; C 4.90 3.30 15.81", "Si 2.65 10.45 15.74; C 4.25 10.36 16.72; C 1.56 11.71 16.60; C 1.72 8.82 15.81", "Si 2.66 -0.58 15.74; C 1.57 0.68 16.61; C 1.71 -2.21 15.80; C 4.26 -0.68 16.71", "Si -0.53 4.93 15.74; C -1.47 3.31 15.80; C 1.07 4.83 16.71; C -1.61 6.20 16.61"], "atoms_of_the_face_that_they_are_bonded_to": "O -0.22 5.35 14.18; O 2.96 -0.17 14.18; O 6.14 5.34 14.18; O 2.96 10.86 14.18"}, "notes_on_the_results": {"doubts": ["The direct exchange is slow. This form is taken to come instead from the faster scission of the Si–N bond, whose amide then takes a proton of the face's and leaves as the amine, by steps whose barriers weren't calculated."]}, "run_times": ["search for a layer's packing with the learned potential PET-MAD and D3(BJ), 5 runs (133 to 185 atoms): 205 to 610 s each on 32 vCPUs (AMD EPYC).", "r²SCAN+rVV10 relaxation, with the learned potential PET-MAD, given Zn for Co, choosing the steps, 3 runs (120 to 156 atoms): 248 to 1,458 s each on 16 vCPUs (AMD EPYC, Intel Xeon).", "r²SCAN+rVV10 single point, with a search for lower electronic states, 8 runs (120 to 180 atoms): 332 to 1,225 s each on 16 vCPUs (AMD EPYC, Intel Xeon).", "anneals by molecular dynamics, and relaxations with a learned potential, and not DFT, 5 runs (132 to 180 atoms): 120 to 183 s each on one shared H100.", "r²SCAN+rVV10 start of a relaxation, with the learned potential PET-MAD, given Zn for Co, choosing the steps, 25 runs (132 to 180 atoms): 345 to 3,335 s each on 16 vCPUs (AMD EPYC, Intel Xeon).", "r²SCAN+rVV10 relaxation of a molecule in the DFT code, with the learned potential PET-MAD choosing the steps, 2 runs (10 to 22 atoms): 27 to 44 s each on 8 vCPUs (AMD EPYC).", "r²SCAN+rVV10 single point of a molecule in the DFT code, with a search for lower electronic states, 2 runs (10 to 22 atoms): 39 to 49 s each on 8 vCPUs (AMD EPYC, Intel Xeon).", "search for a layer's weakest molecule with the learned potential PET-MAD and D3(BJ) (172 atoms): 41 s on 16 vCPUs (AMD EPYC).", "rev-vdW-DF2 single point, with a search for lower electronic states, 6 runs (120 to 180 atoms): 132 to 756 s each on 16 vCPUs (AMD EPYC, Intel Xeon).", "optB88-vdW single point, with a search for lower electronic states, 6 runs (120 to 180 atoms): 78 to 357 s each on 16 vCPUs (AMD EPYC, Intel Xeon).", "HSE06-D3(BJ) single point, with a search for lower electronic states (120 atoms): 34 s on one H200.", "HSE06-D3(BJ) single point, with a search for lower electronic states, 5 runs (132 to 180 atoms): 1,221 to 2,966 s each on 16 vCPUs (AMD EPYC).", "rev-vdW-DF2 single point of a molecule in the DFT code, with a search for lower electronic states, 2 runs (10 to 22 atoms): 18 to 26 s each on 8 vCPUs (AMD EPYC).", "optB88-vdW single point of a molecule in the DFT code, with a search for lower electronic states, 2 runs (10 to 22 atoms): 19 to 25 s each on 8 vCPUs (AMD EPYC).", "HSE06-D3(BJ) single point of a molecule in the DFT code, with a search for lower electronic states (22 atoms): 11 s on one H200.", "HSE06-D3(BJ) single point of a molecule in the DFT code, with a search for lower electronic states (10 atoms): 21 s on 8 vCPUs (AMD EPYC)."]}